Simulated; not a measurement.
{"material": "amorphous La₂O₃", "defect": "C in place of La", "method": "These results are calculated by density functional theory, in the hybrid HSE06 unless a key names another functional. The film is modelled by 6 periodic cells, with no surface, which were chosen from 9 for a low energy and a wide gap. First the learned potential PET-MAD-S 1.6 quenched them from the melt at about 400 K/ps, with springs to keep hot anions from pairing. r²SCAN then aged each by keeping whichever of over 100 local disturbances lowered it, and r²SCAN+rVV10 relaxed it to zero stress. Plain r²SCAN then relaxed its atoms once more. Each site is a random La atom of a cell. The film only relaxes about the defect, and isn't melted or annealed with it, so an impurity that was there during growth may be bonded otherwise. Our plane-wave PAW DFT code relaxed each charge at fixed volume and spin, first in r²SCAN (500 eV) from distorted starts and from the neighbouring charges' structures, and then in HSE06 (450 eV) from the best of those, at Γ. Spin–orbit coupling and zero-point motion are left out. Charged cells have Kumagai and Oba's correction, and vertical levels that of Gake et al., both in our own code, with the film's dielectric constants from perturbation theory in r²SCAN, at Γ in one to three of its cells.", "known_error": "In our tests, mostly on vacancies, H and main-group guests in oxides and nitrides, a site's thermodynamic level in HSE06 moved by 0.05 eV in VASP at the same structures (root mean square), by 0.2 in a cell four times as large, and by 0.2 with 60% more starts, which moved a mean of six sites by 0.1. Most hardly moved, and a few by 1 eV or more. Those starts moved HSE06's vertical levels by 0.4 eV, and formation energies in both HSE06 and r²SCAN by 0.2, apart from two sites in Si₃N₄. Where we compared them, HSE06's gaps of such cells lay from about 1.5 eV under measured ones (SiO₂ and AlN) to about 1 over (Nb₂O₅), so whether a level near an edge is in a real film's gap isn't settled.", "check_against_measurements": "In HSE06, eleven vertical levels in amorphous oxides were 0.9 eV from measured absorption, photoemission and detrapping energies (root mean square), which misses our bar of 0.6, though an absorption also has the attraction that these leave out. The error in a change was 1.2 eV, against 2.1 for predicting none. HSE06's thermodynamic levels in two silicate glasses failed against redox potentials in melts: under 80% of pairs were in order, and changes were worse than predicting none. A melt compensates each charge and these cells don't, and the errors follow the defect's charge, by about 1 eV for each unit.", "definitions": "A level is the Fermi level at which two relaxed charges are equal in energy, whatever barrier lies between them. A vertical level keeps the atoms of its first charge, and has no attraction between electron and hole. Each method's edges are its own highest filled and lowest empty levels of the same cell with nothing added. They can be tail states, and they and the film's own traps can lie on the miscoordinated atoms that a fast quench leaves. U is the level at which a charge gains an electron less that at which it loses one. It is given only at sites where every carrier is on or beside the defect, and the spin on the C changes in both steps with no bond between anions made or broken, so its mean needn't be the difference of the mean levels. A carrier counts as spread if under about half of it lies in a sphere of 15 atoms' volume. So small a cell can't hold a shallow, hydrogen-like state. A state with no unpaired electron is spin-restricted. Each method has its own state of each charge, which is the lowest that it found, except that one with a spread carrier has to be 0.7 eV lower to count, and one with a carrier trapped elsewhere 0.5 eV. Charges that weren't tried can be lower, as the film itself can trap further carriers. A bond is any contact within 0.45 Å of the covalent radii's sum that no third atom bridges at over 80°. Formation energies have the Fermi level at the method's own valence edge, and exchange atoms with graphite and double hcp La. They leave out what the glass itself gained, where undoing the defect shows a gain. If the C held all the change, its formal valence would be the charge plus 3. An atom's spin or share is that in its Voronoi cell.", "charges_tried": ["+1", "0", "−1"], "site": "2 of 6", "place_angstrom": [7.99, 1.18, 5.45], "bonds_of_the_La_that_was_there_in_r2scan": "O at 2.38, O at 2.39, O at 2.40, O at 2.41, O at 2.42, O at 2.64 Å", "the_host_cells_atoms_by_number_of_bonds_in_r2scan": {"La": {"5": 3, "6": 22, "7": 17}, "O": {"3": 2, "4": 45, "5": 16}}, "structure_before_relaxing_made_from_the_r2scan_host": {"lattice_angstrom": [[12.335, 0.01, 0.877], [-0.002, 11.913, -0.196], [0.878, -0.191, 12.396]], "positions_angstrom": {"La1": [11.72, 5.11, 2.46], "La2": [-0.55, 11.29, 6.89], "La3": [0.9, 1.71, 1.1], "La4": [11.91, 8.24, 10.0], "La5": [2.47, 1.95, 6.88], "La6": [9.35, 4.81, 5.57], "La7": [5.28, 7.83, 4.28], "La8": [2.35, 6.82, 10.93], "La9": [1.89, 8.21, 2.51], "La10": [5.73, 7.85, 12.79], "La11": [8.53, 6.84, 8.87], "La12": [2.26, 8.27, 6.53], "La13": [11.58, 1.24, 11.37], "La14": [8.39, 9.95, 6.96], "La15": [6.01, 4.24, 5.28], "La16": [12.45, 4.73, 8.74], "La17": [10.78, 10.87, 4.15], "La18": [6.68, 4.96, 1.93], "La19": [8.9, 7.6, 3.57], "La20": [12.09, 2.6, 5.4], "La21": [7.6, 1.67, 12.26], "La22": [9.28, 2.29, 2.24], "La23": [8.81, 10.61, 10.52], "La24": [4.78, 1.64, 3.23], "La25": [5.71, 0.94, 9.25], "La26": [4.99, 11.0, 5.89], "La27": [4.18, 5.23, 8.03], "La28": [11.47, 10.15, 0.89], "La29": [1.86, 11.37, 3.78], "La30": [7.36, 10.86, 2.18], "La31": [6.46, 4.61, 10.71], "La32": [4.02, 11.33, 0.02], "La33": [5.31, 8.68, 8.92], "La34": [8.42, 8.11, 0.33], "La35": [2.36, 10.85, 9.66], "La36": [3.16, 4.82, 1.18], "La37": [2.68, 2.66, 10.33], "La38": [10.42, 4.86, 11.69], "La39": [9.26, 2.66, 8.71], "La40": [11.43, 7.8, 6.16], "La41": [2.6, 4.99, 4.57], "O42": [13.7, 0.99, 9.83], "O43": [10.68, 9.62, 11.58], "O44": [9.04, 0.3, 3.48], "O45": [5.75, 0.48, 1.49], "O46": [4.12, 3.51, 6.28], "O47": [9.9, 0.02, 6.37], "O48": [3.83, 12.54, 10.68], "O49": [4.22, 10.81, 8.15], "O50": [10.41, 9.34, 8.23], "O51": [6.82, 8.51, 2.63], "O52": [7.16, 2.91, 3.63], "O53": [9.44, 6.22, 1.58], "O54": [1.07, 9.84, 7.94], "O55": [4.53, 5.93, 11.65], "O56": [6.68, -0.18, 10.95], "O57": [13.6, 3.72, 6.82], "O58": [6.92, 11.98, 7.09], "O59": [12.28, 0.83, 3.84], "O60": [8.77, 4.7, 9.81], "O61": [4.46, 9.42, 14.0], "O62": [2.85, 0.79, 2.04], "O63": [1.49, 7.08, 4.57], "O64": [8.97, 3.46, 13.06], "O65": [13.6, 8.9, 11.7], "O66": [9.36, 6.72, 6.78], "O67": [0.82, 0.82, 5.74], "O68": [2.44, 3.52, 12.39], "O69": [7.61, 9.08, 9.07], "O70": [3.99, 6.8, 2.36], "O71": [4.2, 6.32, 5.82], "O72": [7.81, 3.28, 6.62], "O73": [9.55, 9.46, 2.18], "O74": [2.21, 4.11, 8.59], "O75": [9.97, 7.04, 10.69], "O76": [10.15, 0.45, 9.63], "O77": [0.04, 12.14, -0.8], "O78": [4.74, 3.26, 9.47], "O79": [6.17, 6.3, 8.95], "O80": [8.75, 0.69, 0.34], "O81": [6.63, 6.41, 0.06], "O82": [4.5, 4.07, 3.35], "O83": [7.11, 6.02, 4.21], "O84": [11.06, 3.02, 0.91], "O85": [7.36, 2.37, 10.06], "O86": [0.24, 6.95, 7.19], "O87": [5.2, 3.7, 0.49], "O88": [6.73, 9.67, 0.01], "O89": [1.15, 6.62, 0.94], "O90": [3.41, 9.48, 4.81], "O91": [10.41, 3.51, 3.92], "O92": [3.61, 9.33, -1.38], "O93": [6.29, -0.03, 4.3], "O94": [11.18, 3.22, 10.17], "O95": [3.25, 7.37, 8.6], "O96": [12.62, 5.98, 11.01], "O97": [12.51, -1.95, 6.03], "O98": [9.59, 9.13, 5.15], "O99": [1.11, 3.88, 2.87], "O100": [6.24, 9.04, 6.2], "O101": [10.73, 3.74, 7.1], "O102": [12.7, 9.93, 2.89], "O103": [10.87, 6.38, 4.28], "O104": [3.54, 0.73, 5.07], "C105": [7.99, 1.18, 5.45]}}, "gap_in_hse06_ev": 4.82, "gap_in_r2scan_ev": 3.8, "levels": [{"charges": "+1/0", "above_valence_edge_in_hse06_ev": 4.2, "below_conduction_edge_in_hse06_ev": 0.63, "above_valence_edge_in_r2scan_ev": 3.3}, {"charges": "0/−1", "above_valence_edge_in_hse06_ev": 2.09, "below_conduction_edge_in_hse06_ev": 2.74, "above_valence_edge_in_r2scan_ev": 1.37}, {"charges": "+1/−1", "above_valence_edge_in_hse06_ev": 3.14, "below_conduction_edge_in_hse06_ev": 1.68, "above_valence_edge_in_r2scan_ev": 2.34}], "vertical_levels": [{"from_charge": "0", "to_charge": "+1", "above_valence_edge_in_hse06_ev": 1.99, "below_conduction_edge_in_hse06_ev": 2.83}, {"from_charge": "−1", "to_charge": "0", "above_valence_edge_in_hse06_ev": 0.24, "below_conduction_edge_in_hse06_ev": 4.59}], "u_by_charge_in_hse06_ev": {"0": -2.11}, "states_in_hse06": [{"charge": "+1", "unpaired_electrons": 0, "lowest_of_the_charges_tried_at_fermi_levels": "below 3.14 eV", "formation_energy_in_r2scan_ev": 2.72, "correction_included_in_hse06_ev": -0.17, "bonds_of_the_added_C": "O at 1.27, O at 1.28, O at 1.30 Å", "unpaired_electrons_tried_in_either_method": [0], "starts": {"HSE06": 1, "r²SCAN": 13}, "largest_force_ev_per_angstrom": 0.027, "relaxed_positions_of_atoms_that_moved_over_0.15_angstrom": {"La1": [11.75, 4.74, 2.42], "La2": [-0.23, 11.27, 6.79], "La3": [0.99, 1.21, 1.02], "La4": [11.62, 8.23, 10.04], "La5": [2.71, 2.09, 6.87], "La6": [9.2, 4.86, 5.42], "La7": [5.42, 7.55, 4.77], "La8": [2.13, 7.07, 10.95], "La9": [0.65, 8.21, 2.54], "La10": [4.85, 7.72, 13.48], "La11": [8.34, 6.28, 8.87], "La12": [2.34, 8.23, 6.72], "La13": [11.76, 1.53, 11.18], "La14": [8.15, 8.9, 6.68], "La15": [6.25, 2.61, 5.73], "La16": [12.59, 4.79, 8.75], "La17": [10.72, 11.06, 4.21], "La18": [6.59, 5.15, 2.1], "La19": [9.15, 7.8, 3.13], "La21": [7.81, 1.53, 12.04], "La22": [9.03, 2.29, 2.28], "La23": [8.92, 10.85, 9.64], "La24": [4.68, 1.96, 2.82], "La25": [5.55, 0.68, 9.39], "La26": [5.23, 10.84, 6.06], "La27": [4.28, 5.44, 8.24], "La28": [10.32, 10.62, 0.67], "La29": [2.37, 11.15, 3.77], "La30": [6.95, 10.87, 2.68], "La31": [6.23, 4.55, 11.09], "La32": [4.17, 11.13, 0.1], "La33": [5.43, 8.72, 9.35], "La34": [7.49, 8.25, -0.13], "La35": [2.2, 10.85, 9.82], "La36": [2.78, 4.73, 1.07], "La37": [2.91, 2.79, 10.42], "La38": [10.23, 4.85, 11.79], "La39": [9.35, 2.68, 8.58], "La41": [2.6, 5.16, 4.54], "O42": [13.96, 1.13, 9.9], "O43": [10.03, 9.61, 11.24], "O44": [9.24, 0.03, 2.77], "O45": [5.95, 0.59, 1.42], "O46": [4.12, 3.21, 5.02], "O47": [9.62, 0.45, 6.49], "O48": [3.77, 12.43, 10.98], "O49": [4.36, 10.61, 8.45], "O50": [10.51, 9.51, 8.01], "O51": [6.73, 9.49, 4.54], "O52": [6.98, 3.05, 3.5], "O53": [8.5, 6.48, 1.23], "O55": [3.83, 5.11, 11.23], "O56": [6.58, -0.91, 10.93], "O58": [7.84, 11.33, 7.2], "O59": [12.4, 0.71, 3.88], "O60": [8.42, 4.29, 10.12], "O61": [3.38, 9.32, 14.5], "O62": [2.97, 0.62, 1.99], "O63": [1.32, 7.16, 4.62], "O64": [8.6, 3.46, 13.02], "O65": [13.13, 9.04, 11.65], "O67": [1.26, 0.82, 5.69], "O68": [2.07, 3.15, 12.56], "O69": [7.79, 8.7, 9.11], "O70": [4.25, 6.18, 2.88], "O71": [3.84, 6.34, 6.13], "O72": [7.77, 3.85, 6.94], "O73": [8.41, 9.39, 1.6], "O74": [2.45, 4.02, 8.46], "O75": [9.68, 6.83, 10.63], "O76": [10.72, 0.55, 9.34], "O77": [-0.22, 12.13, -0.88], "O78": [4.97, 1.21, 7.13], "O79": [6.11, 6.22, 9.41], "O80": [8.98, 0.88, -0.06], "O81": [5.74, 6.54, 0.23], "O82": [4.79, 3.6, 0.93], "O83": [7.39, 6.35, 4.12], "O84": [10.59, 3.43, 0.87], "O85": [7.85, 1.25, 9.73], "O87": [4.19, 3.19, -2.67], "O88": [5.6, 9.46, 1.21], "O89": [1.34, 6.64, 0.95], "O90": [3.51, 9.59, 5.24], "O92": [3.29, 9.05, -0.94], "O93": [7.63, 0.52, 5.5], "O94": [11.13, 3.46, 10.0], "O95": [3.27, 7.37, 8.83], "O97": [12.54, -1.95, 5.66], "O98": [9.7, 9.13, 5.03], "O100": [5.86, 8.41, 6.93], "O101": [10.75, 3.82, 6.94], "O102": [11.19, 9.47, 2.58], "O103": [10.96, 6.5, 3.89], "O104": [4.79, 0.12, 4.24], "C105": [8.38, 0.14, 6.45]}}, {"charge": "0", "unpaired_electrons": 1, "carriers": "on or beside the defect", "formation_energy_in_r2scan_ev": 6.02, "bonds_of_the_added_C": "O at 1.34, O at 1.34, O at 1.38 Å", "atoms_with_most_spin": [{"atom": "C105", "spin": 0.5}, {"atom": "O47", "spin": 0.12, "from_the_added_atom_angstrom": 1.3, "bonds": "C at 1.34, La at 2.64, La at 2.99, La at 3.02 Å"}, {"atom": "O93", "spin": 0.1, "from_the_added_atom_angstrom": 1.3, "bonds": "C at 1.34, La at 2.44, La at 2.77, La at 2.97 Å"}], "unpaired_electrons_tried_in_either_method": [1], "starts": {"HSE06": 1, "r²SCAN": 21}, "largest_force_ev_per_angstrom": 0.02, "relaxed_positions_of_atoms_that_moved_over_0.15_angstrom": {"La1": [11.76, 4.77, 2.41], "La2": [-0.26, 11.28, 6.79], "La3": [0.97, 1.22, 1.05], "La4": [11.62, 8.23, 10.05], "La5": [2.73, 2.1, 6.84], "La6": [9.17, 4.9, 5.42], "La7": [5.47, 7.51, 4.82], "La8": [2.15, 7.05, 10.94], "La9": [0.61, 8.24, 2.52], "La10": [4.85, 7.71, 13.51], "La11": [8.34, 6.3, 8.85], "La12": [2.35, 8.22, 6.73], "La13": [11.76, 1.54, 11.19], "La14": [8.2, 9.02, 6.71], "La15": [6.35, 2.48, 5.78], "La17": [10.64, 11.12, 4.28], "La18": [6.59, 5.14, 2.1], "La19": [9.13, 7.82, 3.14], "La21": [7.79, 1.52, 12.12], "La22": [9.05, 2.31, 2.3], "La23": [8.9, 10.87, 9.68], "La24": [4.66, 1.96, 2.88], "La25": [5.61, 0.65, 9.37], "La26": [5.27, 10.83, 6.08], "La27": [4.3, 5.4, 8.24], "La28": [10.29, 10.66, 0.7], "La29": [2.39, 11.11, 3.81], "La30": [6.94, 10.88, 2.74], "La31": [6.26, 4.53, 11.08], "La32": [4.16, 11.12, 0.12], "La33": [5.45, 8.7, 9.37], "La34": [7.48, 8.25, -0.13], "La35": [2.2, 10.86, 9.81], "La36": [2.8, 4.71, 1.05], "La37": [2.93, 2.76, 10.41], "La38": [10.23, 4.85, 11.77], "La39": [9.31, 2.63, 8.53], "La41": [2.61, 5.17, 4.53], "O42": [13.95, 1.12, 9.92], "O43": [10.04, 9.62, 11.26], "O44": [9.21, 0.04, 2.8], "O45": [5.91, 0.56, 1.47], "O46": [4.15, 3.17, 5.05], "O47": [9.55, 0.41, 6.56], "O48": [3.8, 12.41, 10.96], "O49": [4.36, 10.58, 8.46], "O50": [10.51, 9.5, 8.02], "O51": [6.76, 9.4, 4.52], "O52": [7.0, 3.01, 3.5], "O53": [8.5, 6.5, 1.22], "O55": [3.84, 5.08, 11.22], "O56": [6.59, -0.91, 10.97], "O58": [7.69, 11.35, 7.36], "O60": [8.42, 4.31, 10.09], "O61": [3.37, 9.33, 14.5], "O62": [2.94, 0.62, 2.03], "O63": [1.32, 7.16, 4.6], "O64": [8.62, 3.47, 13.03], "O65": [13.17, 9.02, 11.63], "O67": [1.25, 0.82, 5.67], "O68": [2.09, 3.13, 12.55], "O69": [7.81, 8.69, 9.16], "O70": [4.27, 6.14, 2.88], "O71": [3.84, 6.32, 6.15], "O72": [7.75, 3.92, 6.94], "O73": [8.39, 9.4, 1.61], "O74": [2.45, 4.0, 8.46], "O75": [9.69, 6.83, 10.62], "O76": [10.72, 0.53, 9.38], "O77": [-0.22, 12.13, -0.87], "O78": [4.93, 1.17, 7.14], "O79": [6.11, 6.2, 9.41], "O80": [8.99, 0.88, 0.0], "O81": [5.73, 6.52, 0.23], "O82": [4.81, 3.56, 0.94], "O83": [7.42, 6.3, 4.1], "O84": [10.6, 3.45, 0.88], "O85": [7.86, 1.3, 9.85], "O87": [4.2, 3.18, -2.7], "O88": [5.58, 9.45, 1.23], "O89": [1.35, 6.64, 0.96], "O90": [3.54, 9.55, 5.25], "O92": [3.31, 9.02, -0.92], "O93": [7.51, 0.35, 5.5], "O94": [11.13, 3.44, 9.99], "O95": [3.29, 7.35, 8.83], "O97": [12.54, -1.94, 5.66], "O98": [9.73, 9.11, 5.04], "O100": [5.92, 8.39, 6.95], "O101": [10.74, 3.83, 6.94], "O102": [11.16, 9.51, 2.59], "O103": [10.98, 6.54, 3.85], "O104": [4.76, 0.08, 4.26], "C105": [8.21, 0.33, 6.64]}}, {"charge": "−1", "unpaired_electrons": 0, "carriers": "on or beside the defect", "lowest_of_the_charges_tried_at_fermi_levels": "above 3.14 eV", "formation_energy_in_r2scan_ev": 7.39, "correction_included_in_hse06_ev": 0.27, "bonds_of_the_added_C": "O at 1.26, O at 1.32, La at 2.79, La at 2.87 Å", "other_minima": [{"uncorrected_energy_over_this_in_hse06_ev": 0.44, "unpaired_electrons": 0}], "unpaired_electrons_tried_in_either_method": [0, 2], "starts": {"HSE06": 2, "r²SCAN": 36}, "largest_force_ev_per_angstrom": 0.03, "relaxed_positions_of_atoms_that_moved_over_0.15_angstrom": {"La1": [11.73, 4.69, 2.42], "La2": [-0.31, 11.32, 6.79], "La3": [1.06, 1.08, 0.99], "La4": [11.7, 8.18, 10.12], "La5": [2.78, 2.18, 6.87], "La6": [9.05, 4.85, 5.42], "La7": [5.48, 7.51, 4.81], "La8": [2.36, 6.99, 10.89], "La9": [0.59, 8.22, 2.42], "La10": [4.86, 7.68, 13.6], "La11": [8.29, 6.3, 8.83], "La12": [2.28, 8.3, 6.75], "La13": [11.78, 1.56, 11.21], "La14": [8.12, 9.01, 6.67], "La15": [6.47, 2.38, 5.85], "La16": [12.75, 4.83, 8.86], "La17": [10.61, 11.07, 4.23], "La18": [6.6, 5.17, 2.15], "La19": [9.2, 7.79, 3.02], "La21": [7.7, 1.45, 12.01], "La22": [8.98, 2.32, 2.24], "La23": [8.86, 10.8, 9.59], "La24": [4.73, 2.02, 2.99], "La25": [5.65, 0.43, 9.46], "La26": [5.17, 10.92, 6.21], "La27": [4.58, 5.57, 7.92], "La28": [10.16, 10.72, 0.7], "La29": [2.1, 11.15, 3.83], "La30": [6.93, 10.89, 2.84], "La31": [6.29, 4.55, 11.21], "La32": [4.14, 11.09, 0.33], "La33": [5.5, 8.7, 9.37], "La34": [7.5, 8.23, -0.27], "La35": [2.15, 10.83, 9.88], "La36": [2.76, 4.64, 1.13], "La37": [3.1, 2.76, 10.45], "La38": [10.18, 4.79, 11.77], "La39": [9.37, 2.69, 8.56], "La41": [2.52, 5.22, 4.52], "O42": [14.01, 1.23, 10.02], "O43": [10.1, 9.59, 11.22], "O44": [9.18, 0.06, 2.78], "O45": [5.97, 0.62, 1.56], "O46": [4.24, 3.23, 5.17], "O47": [10.3, 0.87, 6.38], "O48": [3.54, 12.19, 11.32], "O49": [4.12, 10.5, 8.53], "O50": [10.28, 9.63, 7.9], "O51": [6.6, 9.55, 4.82], "O52": [7.18, 3.18, 3.67], "O53": [8.57, 6.43, 1.17], "O55": [3.88, 4.94, 11.31], "O56": [6.63, -0.81, 11.22], "O58": [6.92, 10.62, 7.91], "O59": [12.43, 0.6, 3.91], "O60": [8.42, 4.28, 10.11], "O61": [3.27, 9.41, 14.44], "O62": [3.02, 0.64, 2.25], "O63": [1.24, 7.19, 4.53], "O64": [8.51, 3.45, 13.0], "O65": [13.32, 8.9, 11.62], "O67": [1.29, 0.81, 5.74], "O68": [2.08, 3.02, 12.54], "O69": [7.79, 8.49, 9.68], "O70": [4.27, 6.2, 2.98], "O71": [3.71, 6.49, 6.02], "O72": [7.56, 4.1, 7.02], "O73": [8.33, 9.39, 1.57], "O74": [2.79, 4.03, 8.43], "O75": [9.79, 6.76, 10.61], "O76": [10.74, 0.54, 9.39], "O77": [-0.33, 12.09, -0.84], "O78": [4.99, 1.28, 7.33], "O79": [6.08, 6.12, 9.54], "O80": [8.96, 0.93, -0.02], "O81": [5.76, 6.57, 0.33], "O82": [4.8, 3.68, 1.25], "O83": [7.43, 6.43, 4.05], "O84": [10.56, 3.44, 0.85], "O85": [7.93, 1.15, 9.67], "O87": [4.5, 2.71, -1.87], "O88": [5.47, 9.49, 1.56], "O89": [1.48, 6.65, 0.95], "O90": [3.44, 9.71, 5.33], "O92": [3.47, 8.9, -0.91], "O93": [8.33, 0.28, 5.62], "O94": [11.22, 3.48, 9.97], "O95": [3.38, 7.35, 8.73], "O96": [12.75, 6.04, 10.93], "O97": [12.48, -1.95, 5.66], "O98": [9.65, 9.09, 4.96], "O100": [6.17, 7.61, 7.06], "O101": [10.66, 3.88, 6.88], "O102": [11.12, 9.48, 2.52], "O103": [11.03, 6.53, 3.77], "O104": [5.47, 0.41, 4.51], "C105": [9.01, 1.11, 6.29]}}]}